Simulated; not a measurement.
{"series": "recombinative desorption, as a guest atom changes (reaction: Cl* + H* → HCl(g); crystal: Si; face: (001)-2×1; cover of the other sites: H; at neighbouring atoms of two dimers in one row (Si–Cl and Si–H))", "what_changes": "a guest atom", "about": "These values are gathered from the members' own records, and the series may have further members that aren't given here. A pair of members is compared in the methods that have both. The methods disagree on it if two put it in opposite orders, each by more than any stated margin, and it's otherwise too close to tell if one is within that margin. Signs are counted likewise. A percentage is null where the mean size is within the margin. Agreement between methods doesn't show that they're right.", "quantities": [{"quantity": "the barrier from the lowest earlier minimum on the surface to the saddle, in eV", "methods_and_checks": [{"for": ["none", "with one As atom as the first atom's partner in its dimer", "with one As atom in the nearest like top site that isn't bonded to the site", "with one As atom just under the site", "with one C atom in the nearest like top site that isn't bonded to the site", "with one Ga atom as the first atom's partner in its dimer", "with one Ga atom in the nearest like top site that isn't bonded to the site", "with one Ga atom just under the site", "with one P atom as the first atom's partner in its dimer", "with one P atom in the nearest like top site that isn't bonded to the site", "with one P atom just under the site", "with one Sb atom as the first atom's partner in its dimer", "with one Sb atom in the nearest like top site that isn't bonded to the site", "with one Sb atom just under the site", "with one Sn atom as the first atom's partner in its dimer", "with one Sn atom in the nearest like top site that isn't bonded to the site", "with one Sn atom just under the site"], "about": "Plane-wave PAW DFT on slabs in the DFT code, with no zero-point terms. A learned potential proposed the structures, r²SCAN+rVV10 converged them, and any other method is a single point on those. This sort of step missed our check against measurements. Against 6 measured barriers to the desorption of H₂ from Si, Ge and diamond, and of HCl and HBr from Ge, with zero-point terms added and the lowest of our mechanisms for each, r²SCAN+rVV10 was off by 0.33 eV on average (15% of their mean size), and too high in 4. On the same structures the error was 0.34 eV (15%) in HSE06-D3(BJ), 0.43 eV (19%) in rev-vdW-DF2, 0.49 eV (21%) in RPBE. Of 8 differences over 0.3 eV between those cases, r²SCAN+rVV10 had the right sign in 8, and was off by 0.63 eV (39%) on average. Most of the references rest on desorption peaks with an assumed prefactor, and are uncertain by about 15%. The largest misses, on diamond, are each for one mechanism. RPBE has no dispersion term, so can put a state that dispersion binds, as it does a large adsorbed molecule, far too high. The methods' agreement is therefore also counted without it."}, {"for": ["with one C atom as the first atom's partner in its dimer", "with one C atom just under the site", "with one Ge atom in the nearest like top site that isn't bonded to the site", "with one Ge atom just under the site"], "about": "Plane-wave PAW DFT on slabs in the DFT code, with no zero-point terms. A learned potential proposed the structures, r²SCAN+rVV10 converged them, and any other method is a single point on those. This sort of step missed our check against measurements. Against 6 measured barriers to the desorption of H₂ from Si, Ge and diamond, and of HCl and HBr from Ge, with zero-point terms added and the lowest of our mechanisms for each, r²SCAN+rVV10 was off by 0.33 eV on average (15% of their mean size), and too high in 4. On the same structures the error was 0.34 eV (15%) in HSE06-D3(BJ), 0.43 eV (19%) in rev-vdW-DF2, 0.49 eV (21%) in RPBE. Of 8 differences over 0.3 eV between those cases, r²SCAN+rVV10 had the right sign in 8, and was off by 0.63 eV (39%) on average. Most of the references rest on desorption peaks with an assumed prefactor, and are uncertain by about 15%. The largest misses, on diamond, are each for one mechanism. RPBE has no dispersion term, so can put a state that dispersion binds, as it does a large adsorbed molecule, far too high. The methods' agreement is therefore also counted without it. A value “on a cluster” is a hybrid's on the slab, corrected to the named method on a cluster that is cut from it, and so isn't independent of that hybrid's."}], "members": [{"member": "none", "note": "No path was found."}, {"member": "with one As atom as the first atom's partner in its dimer", "note": "No path was found."}, {"member": "with one As atom in the nearest like top site that isn't bonded to the site", "r²SCAN+rVV10": 2.99, "HSE06-D3(BJ)": 2.96, "rev-vdW-DF2": 2.74, "RPBE": 2.7}, {"member": "with one As atom just under the site", "note": "The program warned of one of its states in HSE06-D3(BJ).", "r²SCAN+rVV10": 2.05, "HSE06-D3(BJ)": 1.95, "rev-vdW-DF2": 1.89, "RPBE": 1.77}, {"member": "with one C atom as the first atom's partner in its dimer", "note": "Its own record lists a doubt. Its saddle is very loose, or another motion's.", "r²SCAN+rVV10": 3.22, "CCSD(T) on a cluster": 3.29, "HSE06-D3(BJ)": 3.18, "rev-vdW-DF2": 2.93, "RPBE": 2.87, "ωB97M-V on a cluster": 3.31}, {"member": "with one C atom in the nearest like top site that isn't bonded to the site", "note": "Its own record lists a doubt.", "r²SCAN+rVV10": 2.98, "HSE06-D3(BJ)": 2.97, "rev-vdW-DF2": 2.74, "RPBE": 2.72}, {"member": "with one C atom just under the site", "note": "Its own record lists a doubt. Its saddle is very loose, or another motion's.", "r²SCAN+rVV10": 3.09, "HSE06-D3(BJ)": 3.08, "rev-vdW-DF2": 2.8, "RPBE": 2.68, "ωB97M-V on a cluster": 3.33}, {"member": "with one Ga atom as the first atom's partner in its dimer", "note": "Its own record lists a doubt.", "r²SCAN+rVV10": 2.96, "HSE06-D3(BJ)": 2.94, "rev-vdW-DF2": 2.7, "RPBE": 2.67}, {"member": "with one Ga atom in the nearest like top site that isn't bonded to the site", "note": "No path was found."}, {"member": "with one Ga atom just under the site", "note": "No path was found."}, {"member": "with one Ge atom in the nearest like top site that isn't bonded to the site", "note": "Its own record lists a doubt. Its saddle is very loose, or another motion's.", "r²SCAN+rVV10": 3.16, "CCSD(T) on a cluster": 3.23, "HSE06-D3(BJ)": 3.11, "rev-vdW-DF2": 2.87, "RPBE": 2.86, "ωB97M-V on a cluster": 3.24}, {"member": "with one Ge atom just under the site", "note": "Only a part of the step has a saddle."}, {"member": "with one P atom as the first atom's partner in its dimer", "note": "No path was found."}, {"member": "with one P atom in the nearest like top site that isn't bonded to the site", "note": "Its own record lists a doubt.", "r²SCAN+rVV10": 2.98, "HSE06-D3(BJ)": 2.96, "rev-vdW-DF2": 2.74, "RPBE": 2.7}, {"member": "with one P atom just under the site", "note": "The program warned of one of its states in HSE06-D3(BJ).", "r²SCAN+rVV10": 2.04, "HSE06-D3(BJ)": 2.0, "rev-vdW-DF2": 1.86, "RPBE": 1.69}, {"member": "with one Sb atom as the first atom's partner in its dimer", "note": "No path was found."}, {"member": "with one Sb atom in the nearest like top site that isn't bonded to the site", "r²SCAN+rVV10": 2.99, "HSE06-D3(BJ)": 2.97, "rev-vdW-DF2": 2.76, "RPBE": 2.69}, {"member": "with one Sb atom just under the site", "note": "Its own record lists a doubt.", "r²SCAN+rVV10": 1.97, "HSE06-D3(BJ)": 1.88, "rev-vdW-DF2": 1.83, "RPBE": 1.88}, {"member": "with one Sn atom as the first atom's partner in its dimer", "note": "No path was found."}, {"member": "with one Sn atom in the nearest like top site that isn't bonded to the site", "note": "No path was found."}, {"member": "with one Sn atom just under the site", "note": "Its own record lists a doubt.", "r²SCAN+rVV10": 2.98, "HSE06-D3(BJ)": 2.95, "rev-vdW-DF2": 2.72, "RPBE": 2.72}], "agreement": {"margin": 0.03, "all methods but RPBE and CCSD(T) on a cluster and ωB97M-V on a cluster": {"on_each_member's_sign": {"agree": 12, "disagree": 0}, "on_each_pair's_order": {"agree": 48, "disagree": 0, "too_close_to_tell": 18}}, "all methods": {"on_each_member's_sign": {"agree": 12, "disagree": 0}, "on_each_pair's_order": {"agree": 39, "disagree": 6, "too_close_to_tell": 21}}, "HSE06-D3(BJ) against r²SCAN+rVV10": {"on_each_member's_sign": {"agree": 12, "disagree": 0}, "on_each_pair's_order": {"agree": 49, "disagree": 0, "too_close_to_tell": 17}, "mean_difference": -0.0383, "mean_absolute_difference_as_percent_of_the_mean_size": 1.4, "mean_absolute_difference_in_changes_between_members_as_percent_of_their_mean_size": 6.6}, "rev-vdW-DF2 against r²SCAN+rVV10": {"on_each_member's_sign": {"agree": 12, "disagree": 0}, "on_each_pair's_order": {"agree": 49, "disagree": 0, "too_close_to_tell": 17}, "mean_difference": -0.236, "mean_absolute_difference_as_percent_of_the_mean_size": 8.5, "mean_absolute_difference_in_changes_between_members_as_percent_of_their_mean_size": 12.2}, "RPBE against r²SCAN+rVV10": {"on_each_member's_sign": {"agree": 12, "disagree": 0}, "on_each_pair's_order": {"agree": 41, "disagree": 4, "too_close_to_tell": 21}, "mean_difference": -0.288, "mean_absolute_difference_as_percent_of_the_mean_size": 10.4, "mean_absolute_difference_in_changes_between_members_as_percent_of_their_mean_size": 16.4}, "ωB97M-V on a cluster against r²SCAN+rVV10": {"on_each_member's_sign": {"agree": 3, "disagree": 0}, "on_each_pair's_order": {"agree": 1, "disagree": 1, "too_close_to_tell": 1}, "mean_difference": 0.137, "mean_absolute_difference_as_percent_of_the_mean_size": 4.3, "mean_absolute_difference_in_changes_between_members_as_percent_of_their_mean_size": 123.1}, "CCSD(T) on a cluster against r²SCAN+rVV10": {"on_each_member's_sign": {"agree": 2, "disagree": 0}, "on_each_pair's_order": {"agree": 1, "disagree": 0}, "mean_difference": 0.07, "mean_absolute_difference_as_percent_of_the_mean_size": 2.2, "mean_absolute_difference_in_changes_between_members_as_percent_of_their_mean_size": 0.0}}}, {"quantity": "the largest rise on the whole way from the reactants to the products, any desorption included, in eV", "methods_and_checks": [{"for": ["none", "with one As atom as the first atom's partner in its dimer", "with one As atom in the nearest like top site that isn't bonded to the site", "with one As atom just under the site", "with one C atom in the nearest like top site that isn't bonded to the site", "with one Ga atom as the first atom's partner in its dimer", "with one Ga atom in the nearest like top site that isn't bonded to the site", "with one Ga atom just under the site", "with one P atom as the first atom's partner in its dimer", "with one P atom in the nearest like top site that isn't bonded to the site", "with one P atom just under the site", "with one Sb atom as the first atom's partner in its dimer", "with one Sb atom in the nearest like top site that isn't bonded to the site", "with one Sb atom just under the site", "with one Sn atom as the first atom's partner in its dimer", "with one Sn atom in the nearest like top site that isn't bonded to the site", "with one Sn atom just under the site"], "about": "Plane-wave PAW DFT on slabs in the DFT code, with no zero-point terms. A learned potential proposed the structures, r²SCAN+rVV10 converged them, and any other method is a single point on those. This sort of step missed our check against measurements. Against 6 measured barriers to the desorption of H₂ from Si, Ge and diamond, and of HCl and HBr from Ge, with zero-point terms added and the lowest of our mechanisms for each, r²SCAN+rVV10 was off by 0.33 eV on average (15% of their mean size), and too high in 4. On the same structures the error was 0.34 eV (15%) in HSE06-D3(BJ), 0.43 eV (19%) in rev-vdW-DF2, 0.49 eV (21%) in RPBE. Of 8 differences over 0.3 eV between those cases, r²SCAN+rVV10 had the right sign in 8, and was off by 0.63 eV (39%) on average. Most of the references rest on desorption peaks with an assumed prefactor, and are uncertain by about 15%. The largest misses, on diamond, are each for one mechanism. RPBE has no dispersion term, so can put a state that dispersion binds, as it does a large adsorbed molecule, far too high. The methods' agreement is therefore also counted without it."}, {"for": ["with one C atom as the first atom's partner in its dimer", "with one C atom just under the site", "with one Ge atom in the nearest like top site that isn't bonded to the site", "with one Ge atom just under the site"], "about": "Plane-wave PAW DFT on slabs in the DFT code, with no zero-point terms. A learned potential proposed the structures, r²SCAN+rVV10 converged them, and any other method is a single point on those. This sort of step missed our check against measurements. Against 6 measured barriers to the desorption of H₂ from Si, Ge and diamond, and of HCl and HBr from Ge, with zero-point terms added and the lowest of our mechanisms for each, r²SCAN+rVV10 was off by 0.33 eV on average (15% of their mean size), and too high in 4. On the same structures the error was 0.34 eV (15%) in HSE06-D3(BJ), 0.43 eV (19%) in rev-vdW-DF2, 0.49 eV (21%) in RPBE. Of 8 differences over 0.3 eV between those cases, r²SCAN+rVV10 had the right sign in 8, and was off by 0.63 eV (39%) on average. Most of the references rest on desorption peaks with an assumed prefactor, and are uncertain by about 15%. The largest misses, on diamond, are each for one mechanism. RPBE has no dispersion term, so can put a state that dispersion binds, as it does a large adsorbed molecule, far too high. The methods' agreement is therefore also counted without it. A value “on a cluster” is a hybrid's on the slab, corrected to the named method on a cluster that is cut from it, and so isn't independent of that hybrid's."}], "members": [{"member": "none", "note": "No path was found."}, {"member": "with one As atom as the first atom's partner in its dimer", "note": "No path was found."}, {"member": "with one As atom in the nearest like top site that isn't bonded to the site", "r²SCAN+rVV10": 3.15, "HSE06-D3(BJ)": 3.14, "rev-vdW-DF2": 3.09, "RPBE": 2.74}, {"member": "with one As atom just under the site", "note": "The program warned of one of its states in HSE06-D3(BJ).", "r²SCAN+rVV10": 2.18, "HSE06-D3(BJ)": 2.08, "rev-vdW-DF2": 2.03, "RPBE": 1.77}, {"member": "with one C atom as the first atom's partner in its dimer", "note": "Its own record lists a doubt.", "r²SCAN+rVV10": 3.32, "HSE06-D3(BJ)": 3.32, "rev-vdW-DF2": 3.23, "RPBE": 2.87}, {"member": "with one C atom in the nearest like top site that isn't bonded to the site", "note": "Its own record lists a doubt.", "r²SCAN+rVV10": 3.13, "HSE06-D3(BJ)": 3.12, "rev-vdW-DF2": 3.07, "RPBE": 2.84}, {"member": "with one C atom just under the site", "note": "Its own record lists a doubt.", "r²SCAN+rVV10": 3.27, "HSE06-D3(BJ)": 3.29, "rev-vdW-DF2": 3.18, "RPBE": 2.79}, {"member": "with one Ga atom as the first atom's partner in its dimer", "note": "Its own record lists a doubt.", "r²SCAN+rVV10": 3.09, "HSE06-D3(BJ)": 3.09, "rev-vdW-DF2": 3.01, "RPBE": 2.71}, {"member": "with one Ga atom in the nearest like top site that isn't bonded to the site", "note": "No path was found."}, {"member": "with one Ga atom just under the site", "note": "No path was found."}, {"member": "with one Ge atom in the nearest like top site that isn't bonded to the site", "note": "Its own record lists a doubt. Its saddle is very loose, or another motion's.", "r²SCAN+rVV10": 3.16, "CCSD(T) on a cluster": 3.23, "HSE06-D3(BJ)": 3.15, "rev-vdW-DF2": 3.1, "RPBE": 2.86, "ωB97M-V on a cluster": 3.24}, {"member": "with one Ge atom just under the site", "r²SCAN+rVV10": 3.18, "HSE06-D3(BJ)": 3.17, "rev-vdW-DF2": 3.11, "RPBE": 2.85}, {"member": "with one P atom as the first atom's partner in its dimer", "note": "No path was found."}, {"member": "with one P atom in the nearest like top site that isn't bonded to the site", "note": "Its own record lists a doubt.", "r²SCAN+rVV10": 3.14, "HSE06-D3(BJ)": 3.13, "rev-vdW-DF2": 3.08, "RPBE": 2.83}, {"member": "with one P atom just under the site", "note": "The program warned of one of its states in HSE06-D3(BJ).", "r²SCAN+rVV10": 2.18, "HSE06-D3(BJ)": 2.13, "rev-vdW-DF2": 2.0, "RPBE": 1.75}, {"member": "with one Sb atom as the first atom's partner in its dimer", "note": "No path was found."}, {"member": "with one Sb atom in the nearest like top site that isn't bonded to the site", "r²SCAN+rVV10": 3.17, "HSE06-D3(BJ)": 3.16, "rev-vdW-DF2": 3.1, "RPBE": 2.88}, {"member": "with one Sb atom just under the site", "note": "Its own record lists a doubt.", "r²SCAN+rVV10": 2.09, "HSE06-D3(BJ)": 1.94, "rev-vdW-DF2": 1.96, "RPBE": 1.88}, {"member": "with one Sn atom as the first atom's partner in its dimer", "note": "No path was found."}, {"member": "with one Sn atom in the nearest like top site that isn't bonded to the site", "note": "No path was found."}, {"member": "with one Sn atom just under the site", "note": "Its own record lists a doubt.", "r²SCAN+rVV10": 3.14, "HSE06-D3(BJ)": 3.14, "rev-vdW-DF2": 3.08, "RPBE": 2.78}], "agreement": {"margin": 0.03, "all methods but RPBE and CCSD(T) on a cluster and ωB97M-V on a cluster": {"on_each_member's_sign": {"agree": 13, "disagree": 0}, "on_each_pair's_order": {"agree": 55, "disagree": 0, "too_close_to_tell": 23}}, "all methods": {"on_each_member's_sign": {"agree": 13, "disagree": 0}, "on_each_pair's_order": {"agree": 41, "disagree": 7, "too_close_to_tell": 30}}, "HSE06-D3(BJ) against r²SCAN+rVV10": {"on_each_member's_sign": {"agree": 13, "disagree": 0}, "on_each_pair's_order": {"agree": 57, "disagree": 0, "too_close_to_tell": 21}, "mean_difference": -0.0262, "mean_absolute_difference_as_percent_of_the_mean_size": 1.0, "mean_absolute_difference_in_changes_between_members_as_percent_of_their_mean_size": 10.2}, "rev-vdW-DF2 against r²SCAN+rVV10": {"on_each_member's_sign": {"agree": 13, "disagree": 0}, "on_each_pair's_order": {"agree": 57, "disagree": 0, "too_close_to_tell": 21}, "mean_difference": -0.0892, "mean_absolute_difference_as_percent_of_the_mean_size": 3.0, "mean_absolute_difference_in_changes_between_members_as_percent_of_their_mean_size": 9.4}, "RPBE against r²SCAN+rVV10": {"on_each_member's_sign": {"agree": 13, "disagree": 0}, "on_each_pair's_order": {"agree": 45, "disagree": 7, "too_close_to_tell": 26}, "mean_difference": -0.358, "mean_absolute_difference_as_percent_of_the_mean_size": 12.2, "mean_absolute_difference_in_changes_between_members_as_percent_of_their_mean_size": 20.8}}}, {"quantity": "the reaction energy, in eV", "methods_and_checks": [{"for": ["none", "with one As atom as the first atom's partner in its dimer", "with one As atom in the nearest like top site that isn't bonded to the site", "with one As atom just under the site", "with one C atom in the nearest like top site that isn't bonded to the site", "with one Ga atom as the first atom's partner in its dimer", "with one Ga atom in the nearest like top site that isn't bonded to the site", "with one Ga atom just under the site", "with one P atom as the first atom's partner in its dimer", "with one P atom in the nearest like top site that isn't bonded to the site", "with one P atom just under the site", "with one Sb atom as the first atom's partner in its dimer", "with one Sb atom in the nearest like top site that isn't bonded to the site", "with one Sb atom just under the site", "with one Sn atom as the first atom's partner in its dimer", "with one Sn atom in the nearest like top site that isn't bonded to the site", "with one Sn atom just under the site"], "about": "Plane-wave PAW DFT on slabs in the DFT code, with no zero-point terms. A learned potential proposed the structures, r²SCAN+rVV10 converged them, and any other method is a single point on those. This sort of step missed our check against measurements. Against 6 measured barriers to the desorption of H₂ from Si, Ge and diamond, and of HCl and HBr from Ge, with zero-point terms added and the lowest of our mechanisms for each, r²SCAN+rVV10 was off by 0.33 eV on average (15% of their mean size), and too high in 4. On the same structures the error was 0.34 eV (15%) in HSE06-D3(BJ), 0.43 eV (19%) in rev-vdW-DF2, 0.49 eV (21%) in RPBE. Of 8 differences over 0.3 eV between those cases, r²SCAN+rVV10 had the right sign in 8, and was off by 0.63 eV (39%) on average. Most of the references rest on desorption peaks with an assumed prefactor, and are uncertain by about 15%. The largest misses, on diamond, are each for one mechanism. RPBE has no dispersion term, so can put a state that dispersion binds, as it does a large adsorbed molecule, far too high. The methods' agreement is therefore also counted without it."}, {"for": ["with one C atom as the first atom's partner in its dimer", "with one C atom just under the site", "with one Ge atom in the nearest like top site that isn't bonded to the site", "with one Ge atom just under the site"], "about": "Plane-wave PAW DFT on slabs in the DFT code, with no zero-point terms. A learned potential proposed the structures, r²SCAN+rVV10 converged them, and any other method is a single point on those. This sort of step missed our check against measurements. Against 6 measured barriers to the desorption of H₂ from Si, Ge and diamond, and of HCl and HBr from Ge, with zero-point terms added and the lowest of our mechanisms for each, r²SCAN+rVV10 was off by 0.33 eV on average (15% of their mean size), and too high in 4. On the same structures the error was 0.34 eV (15%) in HSE06-D3(BJ), 0.43 eV (19%) in rev-vdW-DF2, 0.49 eV (21%) in RPBE. Of 8 differences over 0.3 eV between those cases, r²SCAN+rVV10 had the right sign in 8, and was off by 0.63 eV (39%) on average. Most of the references rest on desorption peaks with an assumed prefactor, and are uncertain by about 15%. The largest misses, on diamond, are each for one mechanism. RPBE has no dispersion term, so can put a state that dispersion binds, as it does a large adsorbed molecule, far too high. The methods' agreement is therefore also counted without it. A value “on a cluster” is a hybrid's on the slab, corrected to the named method on a cluster that is cut from it, and so isn't independent of that hybrid's."}], "members": [{"member": "none", "r²SCAN+rVV10": 3.16, "HSE06-D3(BJ)": 3.15, "rev-vdW-DF2": 3.1, "RPBE": 2.75, "ωB97M-V": 3.51}, {"member": "with one As atom as the first atom's partner in its dimer", "r²SCAN+rVV10": 3.21, "HSE06-D3(BJ)": 3.2, "rev-vdW-DF2": 3.14, "RPBE": 2.78}, {"member": "with one As atom in the nearest like top site that isn't bonded to the site", "r²SCAN+rVV10": 3.15, "HSE06-D3(BJ)": 3.14, "rev-vdW-DF2": 3.09, "RPBE": 2.74}, {"member": "with one As atom just under the site", "note": "The program warned of one of its states in HSE06-D3(BJ).", "r²SCAN+rVV10": 2.18, "HSE06-D3(BJ)": 2.08, "rev-vdW-DF2": 2.03, "RPBE": 1.66}, {"member": "with one C atom as the first atom's partner in its dimer", "note": "Its own record lists a doubt.", "r²SCAN+rVV10": 3.32, "HSE06-D3(BJ)": 3.32, "rev-vdW-DF2": 3.23, "RPBE": 2.87}, {"member": "with one C atom in the nearest like top site that isn't bonded to the site", "note": "Its own record lists a doubt.", "r²SCAN+rVV10": 3.13, "HSE06-D3(BJ)": 3.12, "rev-vdW-DF2": 3.07, "RPBE": 2.74}, {"member": "with one C atom just under the site", "note": "Its own record lists a doubt.", "r²SCAN+rVV10": 3.27, "HSE06-D3(BJ)": 3.29, "rev-vdW-DF2": 3.18, "RPBE": 2.77}, {"member": "with one Ga atom as the first atom's partner in its dimer", "note": "Its own record lists a doubt.", "r²SCAN+rVV10": 3.09, "HSE06-D3(BJ)": 3.09, "rev-vdW-DF2": 3.01, "RPBE": 2.68}, {"member": "with one Ga atom in the nearest like top site that isn't bonded to the site", "r²SCAN+rVV10": 3.16, "HSE06-D3(BJ)": 3.15, "rev-vdW-DF2": 3.09, "RPBE": 2.75}, {"member": "with one Ga atom just under the site", "r²SCAN+rVV10": 2.41, "HSE06-D3(BJ)": 2.22, "rev-vdW-DF2": 2.35, "RPBE": 2.05}, {"member": "with one Ge atom in the nearest like top site that isn't bonded to the site", "note": "Its own record lists a doubt.", "r²SCAN+rVV10": 3.16, "HSE06-D3(BJ)": 3.15, "rev-vdW-DF2": 3.1, "RPBE": 2.75}, {"member": "with one Ge atom just under the site", "r²SCAN+rVV10": 3.18, "HSE06-D3(BJ)": 3.17, "rev-vdW-DF2": 3.11, "RPBE": 2.76}, {"member": "with one P atom as the first atom's partner in its dimer", "r²SCAN+rVV10": 3.21, "HSE06-D3(BJ)": 3.21, "rev-vdW-DF2": 3.14, "RPBE": 2.79}, {"member": "with one P atom in the nearest like top site that isn't bonded to the site", "note": "Its own record lists a doubt.", "r²SCAN+rVV10": 3.14, "HSE06-D3(BJ)": 3.13, "rev-vdW-DF2": 3.08, "RPBE": 2.73}, {"member": "with one P atom just under the site", "note": "The program warned of one of its states in HSE06-D3(BJ).", "r²SCAN+rVV10": 2.18, "HSE06-D3(BJ)": 2.13, "rev-vdW-DF2": 2.0, "RPBE": 1.59}, {"member": "with one Sb atom as the first atom's partner in its dimer", "r²SCAN+rVV10": 3.19, "HSE06-D3(BJ)": 3.18, "rev-vdW-DF2": 3.12, "RPBE": 2.76, "ωB97M-V": 3.55}, {"member": "with one Sb atom in the nearest like top site that isn't bonded to the site", "r²SCAN+rVV10": 3.17, "HSE06-D3(BJ)": 3.16, "rev-vdW-DF2": 3.1, "RPBE": 2.75}, {"member": "with one Sb atom just under the site", "note": "Its own record lists a doubt.", "r²SCAN+rVV10": 2.09, "HSE06-D3(BJ)": 1.94, "rev-vdW-DF2": 1.96, "RPBE": 1.6}, {"member": "with one Sn atom as the first atom's partner in its dimer", "r²SCAN+rVV10": 3.15, "HSE06-D3(BJ)": 3.15, "rev-vdW-DF2": 3.08, "RPBE": 2.73}, {"member": "with one Sn atom in the nearest like top site that isn't bonded to the site", "r²SCAN+rVV10": 3.18, "HSE06-D3(BJ)": 3.17, "rev-vdW-DF2": 3.11, "RPBE": 2.75, "ωB97M-V": 3.54}, {"member": "with one Sn atom just under the site", "note": "Its own record lists a doubt.", "r²SCAN+rVV10": 3.14, "HSE06-D3(BJ)": 3.14, "rev-vdW-DF2": 3.08, "RPBE": 2.74}], "agreement": {"margin": 0.03, "all methods but RPBE": {"on_each_member's_sign": {"agree": 21, "disagree": 0}, "on_each_pair's_order": {"agree": 139, "disagree": 0, "too_close_to_tell": 71}}, "all methods": {"on_each_member's_sign": {"agree": 21, "disagree": 0}, "on_each_pair's_order": {"agree": 117, "disagree": 1, "too_close_to_tell": 92}}, "HSE06-D3(BJ) against r²SCAN+rVV10": {"on_each_member's_sign": {"agree": 21, "disagree": 0}, "on_each_pair's_order": {"agree": 143, "disagree": 0, "too_close_to_tell": 67}, "mean_difference": -0.0276, "mean_absolute_difference_as_percent_of_the_mean_size": 1.0, "mean_absolute_difference_in_changes_between_members_as_percent_of_their_mean_size": 12.7}, "rev-vdW-DF2 against r²SCAN+rVV10": {"on_each_member's_sign": {"agree": 21, "disagree": 0}, "on_each_pair's_order": {"agree": 142, "disagree": 0, "too_close_to_tell": 68}, "mean_difference": -0.081, "mean_absolute_difference_as_percent_of_the_mean_size": 2.7, "mean_absolute_difference_in_changes_between_members_as_percent_of_their_mean_size": 8.4}, "ωB97M-V against r²SCAN+rVV10": {"on_each_member's_sign": {"agree": 3, "disagree": 0}, "on_each_pair's_order": {"agree": 0, "disagree": 0, "too_close_to_tell": 3}, "mean_difference": 0.357, "mean_absolute_difference_as_percent_of_the_mean_size": 11.2, "mean_absolute_difference_in_changes_between_members_as_percent_of_their_mean_size": null}, "RPBE against r²SCAN+rVV10": {"on_each_member's_sign": {"agree": 21, "disagree": 0}, "on_each_pair's_order": {"agree": 119, "disagree": 0, "too_close_to_tell": 91}, "mean_difference": -0.435, "mean_absolute_difference_as_percent_of_the_mean_size": 14.5, "mean_absolute_difference_in_changes_between_members_as_percent_of_their_mean_size": 14.4}}}]}